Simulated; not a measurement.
{"formula": "Pd3Pt2Al", "space_group": "Cmmm", "property": "optical response and colour of a metal", "method": {"name": "r²SCAN", "program": "dft", "known_error": "In our tests on 21 metals, its reflectance near 633 nm missed the measured one by 4 percentage points in the median, but by 19 to 28 in copper, TiN and AuAl₂, and in an earlier test by 38 in VN."}, "notes": ["The spectrum is that of independent particles, without local fields or spin–orbit coupling. The free electrons' damping isn't calculated, but taken as 0.1 eV. The transitions between bands are smeared by 0.1 eV, and their lifetimes, which would smooth peaks and dips, are left out.", "A reflectance is a flat surface's at normal incidence, and the colour is that of its mirror reflection in daylight. They and ε are means over polarisations. The film is free-standing and has that mean ε, and the sunlight is AM1.5G. The sphere is far smaller than the wavelength, and a value for a range is a mean over photon energy.", "The lowest plasmon is taken as the first energy at which ε₁ rises through zero with an ε₂ under 2, or under 5 if that zero is sharp."], "values": {"unscreened_plasma_energy_of_free_electrons_eV": 5.17, "least_unscreened_plasma_energy_over_polarisations_eV": 4.67, "polarisation_of_plasmon_and_onset": "along a", "lowest_plasmon_eV": null, "interband_onset_eV": null, "reflectance_percent": {"450 nm": 61, "550 nm": 65, "633 nm": 68, "650 nm": 69}, "permittivity_at_633_nm": {"ε1": -13, "ε2": 21}, "interband_ε2": {"0.5 eV": 100, "0.75 eV": 67, "1 eV": 51, "1.25 eV": 40, "1.5 eV": 31, "2 eV": 20, "3 eV": 11, "5 eV": 4.8}, "plasmonic_quality_−ε1/ε2_at_633_nm": 0.6, "colour_CIELAB": {"L*": 85, "a*": 1, "b*": 4, "C*": 4}, "sunlight_absorbed_by_an_opaque_piece_percent": 30, "daylight_through_a_10_nm_film_percent": 22, "width_of_hyperbolic_range_eV": 0.0, "absorption_of_a_small_sphere_in_water_um2_per_um3": {"400 to 700 nm": 16, "700 to 1350 nm": 3.3}, "mean_interband_ε2_from_800_to_2500_nm": 54}, "structure": {"cell": {"a": 3.923, "b": 11.481, "c": 3.916}, "sites": [["Pd", "2a", 0, 0, 0], ["Pd", "4j", 0, 0.1623, 0.5], ["Pt", "4i", 0, 0.337, 0], ["Al", "2c", 0.5, 0, 0.5]], "relaxed_in": "r²SCAN", "starting_structure": "a guess, made by putting other elements into another crystal's structure, and relaxing or resizing it with learned potentials"}, "ground_state": {"method": "r²SCAN", "program": "dft", "energy_above_hull_meV_per_atom": 9, "magnetic_order": "none"}, "notes_on_the_results": {"notes": ["The free electrons' plasma energy is 5.17 eV (6.0 along a, 4.7 along b and 4.7 along c). The plasmon is given for light polarised along a, where the crystal conducts best. That polarisation's ε₁ first rises through zero at 7.02 eV, but with an ε₂ of 3.7 that is too damped to count as a plasmon. With such a loss a zero counts only if its width is under a fifth of its energy, and this one's width is 5.20 eV. That polarisation has no plasmon up to 24 eV.", "For light polarised along a, the ε₂ of the transitions between bands is already over 1 at 0.3 eV, the lowest energy that is looked at, so no onset is given.", "At 633 nm, depending on the polarisation, it reflects 72% along a, 67% along b and 66% along c, a contrast of 6 points.", "The absorption of a small sphere of it in water has no strong, clear peak between 0.5 and 5 eV, but rises to 88 μm² per μm³ by 5 eV. The sphere's plasmon needs ε₁ near −3.5 and a small ε₂.", "From 5.51 eV to 6.65 eV, ε₁ is negative for one polarisation and positive for another, and that is the widest of several such stretches. But to count as hyperbolic it has to be larger in size than ε₂ in both, and no such range is 0.05 eV wide. Within that stretch it comes nearest at 6.30 eV, where ε is −0.66 + 4.8i along a, −0.36 + 4.6i along b and 0.75 + 5.3i along c."]}, "run_times": {"this_property": ["r²SCAN single point with independent-particle optics (6 atoms, 672 k-points, 336-point k-mesh for the optics, 101 bands, k·p interpolation between the k-points): 99 s on 4 vCPUs (AMD EPYC)."]}}